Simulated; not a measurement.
{"formula": "Hf3Ru4Sb", "space_group": "R-3m", "property": "optical response and colour of a metal", "method": {"name": "r²SCAN", "program": "dft", "known_error": "In our tests on 21 metals, its reflectance near 633 nm missed the measured one by 4 percentage points in the median, but by 19 to 28 in copper, TiN and AuAl₂, and in an earlier test by 38 in VN."}, "notes": ["The spectrum is that of independent particles, without local fields or spin–orbit coupling. The free electrons' damping isn't calculated, but taken as 0.1 eV. The transitions between bands are smeared by 0.1 eV, and their lifetimes, which would smooth peaks and dips, are left out.", "A reflectance is a flat surface's at normal incidence, and the colour is that of its mirror reflection in daylight. They and ε are means over polarisations. The film is free-standing and has that mean ε, and the sunlight is AM1.5G. The sphere is far smaller than the wavelength, and a value for a range is a mean over photon energy. The dip is the lowest clear local minimum from 390 to 750 nm, and its place is only rough.", "These are the figures of the magnetic order that is given, and can change much with that order. The plasma energy and colour can be far off if the moments are false.", "The lowest plasmon is taken as the first energy at which ε₁ rises through zero with an ε₂ under 2, or under 5 if that zero is sharp. The strongest peak of energy loss can lie far higher. Over 8 eV ε₁ often grazes zero, so the plasmon can be many eV wide, and another zero could have counted. Its energy hasn't been tested against measurement.", "The remaining notes are on the crystal's structure and ground state.", "The magnetic orders were compared without spin–orbit coupling, which is strong on Ru, and can change which is lowest."], "caution": "The crystal's structure or ground state is in some doubt; see the notes after the results.", "structure": {"cell": {"a": 4.548, "c": 22.47}, "sites": [["Hf", "3a", 0, 0, 0], ["Hf", "6c", 0, 0, 0.2487], ["Ru", "6c", 0, 0, 0.1225], ["Ru", "6c", 0, 0, 0.3737], ["Sb", "3b", 0, 0, 0.5]], "relaxed_in": "r²SCAN", "starting_structure": "a guess, made by putting other elements into another crystal's structure, and relaxing or resizing it with learned potentials"}, "values": {"unscreened_plasma_energy_of_free_electrons_eV": 2.12, "polarisation_of_plasmon_and_onset": "none, as they are those of the mean ε", "lowest_plasmon_eV": 14.05, "interband_onset_eV": null, "reflectance_percent": {"450 nm": 51, "550 nm": 48, "633 nm": 54, "650 nm": 55}, "permittivity_at_633_nm": {"ε1": 14, "ε2": 27}, "dip_in_reflectance": {"wavelength_nm": 560, "reflectance_percent": 48}, "interband_ε2": {"0.5 eV": 17, "0.75 eV": 8.4, "1 eV": 6.3, "1.25 eV": 9.5, "1.5 eV": 20, "2 eV": 25, "3 eV": 21, "5 eV": 15}, "colour_CIELAB": {"L*": 76, "a*": 2, "b*": -1, "C*": 3}, "sunlight_absorbed_by_an_opaque_piece_percent": 50, "daylight_through_a_10_nm_film_percent": 19, "width_of_hyperbolic_range_eV": 0.0, "absorption_of_a_small_sphere_in_water_um2_per_um3": {"400 to 700 nm": 7.8, "700 to 1350 nm": 1.7}, "mean_interband_ε2_from_800_to_2500_nm": 11}, "ground_state": {"method": "r²SCAN", "program": "dft", "energy_above_hull_meV_per_atom": 37, "magnetic_order": "ferromagnetic"}, "notes_on_the_results": {"notes": ["The free electrons' plasma energy is 2.12 eV (2.1 across c and 2.2 along c). The mean ε₁ first rises through zero at 0.43 eV, but with an ε₂ of 26 that is too damped to count as a plasmon. The lowest zero that is sharp, or has little loss, is the plasmon at 14.05 eV.", "Up to 8 eV, the mean ε₂ of the transitions between bands has local peaks of 29 at 1.8 eV and 23 at 2.6 eV. It is already over 1 at 0.3 eV, the lowest energy that is looked at, so no onset is given. A clear window, in which it stays under 1 just above the plasmon, is looked for only where the plasmon lies under 5 eV.", "At 633 nm, depending on the polarisation, it reflects 53% across c and 56% along c, a contrast of 3 points.", "The absorption of a small sphere of it in water has no strong, clear peak between 0.5 and 5 eV, but rises to 35 μm² per μm³ by 5 eV. The sphere's plasmon needs ε₁ near −3.5 and a small ε₂.", "From 4.16 eV to 4.61 eV, ε₁ is negative for one polarisation and positive for another, and that is the widest of several such stretches. But to count as hyperbolic it has to be larger in size than ε₂ in both, and no such range is 0.05 eV wide. Within that stretch it comes nearest at 4.44 eV, where ε is −0.71 + 16i across c and 1.4 + 20i along c.", "The remaining notes are on the crystal's structure and ground state.", "DFT often gives a metal weak moments that the real one lacks, so this one's may not be real."]}, "run_times": {"this_property": ["r²SCAN single point with independent-particle optics (8 atoms, 864 k-points, 156 bands, k·p interpolation between the k-points, spin-polarised): 77 s on 16 vCPUs (AMD EPYC)."]}}